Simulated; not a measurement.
{"formula": "LaTe", "space_group": "P6_3/mmc", "property": "orbital make-up of the electronic states", "method": {"name": "r²SCAN+rVV10, with Löwdin's projections of the states", "program": "our DFT code", "known_error": "In our tests on 61 crystals, our DFT code and VASP agreed within 0.05 eV on a centre and 1 point on a share nine times in ten, but another choice of orbitals often changes a share by 10 to 60% of itself, and typically moves a centre by 0.1 eV, or by 0.3 for an early metal's d and 0.7 for a metal's p."}, "notes": ["Our DFT code projects the states on free atoms' orbitals, made orthogonal by Löwdin's method, and our own script averages over energy, so counts and shares are approximate.", "A shell's centre is the mean energy of the middle 80% of its filled states, over all its element's atoms, and its marks are the means around their 10% and 90% points. Its count includes its share of the bonds, so a formally empty shell has one too.", "Energies are from the Fermi level, and states are counted down to −12 eV, or −17 for La 5d, Te 5s and Te 5p. A shell may have gaps between its marks, so its centre is a mean and needn't be a level. Weight in a distant band can pull a mark far out, and the centre too.", "Densities of states are of both spins, and are converged to about 5%, except beside narrow peaks and in dips. Those at the Fermi level are averaged over about 0.1 eV, so beside a steep edge they take in its tail.", "The rest of the states lies in shells that aren't named, such as most elements' outer s, or in no orbital, as between the atoms. Most metals' empty p shells aren't projected on, so their neighbours' counts and shares take in part of that weight.", "The d shell of La is wide enough to take in part of the neighbours' states, so its weight in the filled states and at the Fermi level can be too high.", "The f shell of La is empty in the free atom, so its count is mixed in from other states, and its weight in the filled states and at the Fermi level depends much on the projection.", "These states are calculated without spin–orbit coupling, which would split Te 5p."], "caution": "The crystal's structure or ground state is in some doubt; see the notes after the results.", "structure": {"cell": {"a": 4.398, "c": 8.098}, "sites": [["La", "2c", "1/3", "2/3", 0.25], ["Te", "2a", 0, 0, 0]], "relaxed_in": "r²SCAN+rVV10", "starting_structure": "a calculated one from the Alexandria database"}, "values": {"filled_shells": {"La 5d": {"electrons_per_atom": 2.2, "centre_eV": null, "lower_mark_eV": null, "upper_mark_eV": -0.5}, "La 4f": {"electrons_per_atom": 0.2, "centre_eV": -2.28, "lower_mark_eV": -4.2, "upper_mark_eV": -0.3}, "Te 5s": {"electrons_per_atom": 1.6, "centre_eV": -12.11, "lower_mark_eV": -12.4, "upper_mark_eV": -11.9}, "Te 5p": {"electrons_per_atom": 4.4, "centre_eV": -3.85, "lower_mark_eV": -4.8, "upper_mark_eV": -3.0}}, "states_at_the_fermi_level_per_eV_per_atom": 0.23, "mean_states_per_eV_per_atom_in_ranges_from_the_fermi_level": {"−1.5 to 0 eV": 0.33, "−0.3 to 0 eV": 0.21, "0 to 0.3 eV": 0.48, "0 to 1.5 eV": 2.97}, "shares_at_the_fermi_level_percent": {"La 5d": 73, "La 4f": 13, "Te 5p": 5, "the rest": 8}, "states_at_the_fermi_level_per_eV_per_atom_of_its_element": {"La 5d": 0.34, "La 4f": 0.061, "Te 5s": 0.001, "Te 5p": 0.026}}, "ground_state": {"method": "r²SCAN+rVV10", "program": "our DFT code", "energy_above_hull_meV_per_atom": 44, "magnetic_order": "antiferromagnetic"}, "notes_on_the_results": {"notes": ["Part of La 5d lies far down, among the s bands, which pull its lower mark down to −8.1 eV, and can pull its centre too, which comes out at −2.91 eV, so neither is given as a value.", "Within 1.5 eV of the Fermi level the density of states, per eV and atom and averaged over about 0.1 eV, is highest (12.68) at the upper end of that range. Unaveraged, it is under 0.002, as in a gap or a very light band, from about −2.23 to −1.33 eV.", "The remaining notes are on the crystal's structure and ground state.", "The crystal lies 44 meV per atom above another structure of this formula, a measured one (COD 4344351) in space group Fm-3m.", "Only some starts reach its moments, and DFT often gives such a metal moments that the real one lacks, so this one's may not be real."]}, "run_times": {"this_property": ["Our DFT code, r²SCAN+rVV10 single point with density of states (4 atoms, 405 k-points, 2,312-point k-mesh for the density of states, spin-polarised): 35 s on 16 vCPUs (Intel Xeon)."]}}